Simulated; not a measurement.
{"material": "amorphous Hf₀.₉Si₀.₁O₂ on InAs", "family": "amorphous insulators on silicon, germanium and other cubic channels", "design": {"channel": "InAs", "host": "Hf", "guest": "Si", "share": 0.1, "nitrogen": 0}, "what": "one cell of amorphous Hf₀.₉Si₀.₁O₂", "formula": "Hf30O66Si3", "method": "Quenched from the melt with the learned potential PET-MAD, which also gave the vibrations, and relaxed with its cell in r²SCAN (our DFT code). The gap with vibrations is from one snapshot, so its difference from the gap at rest is noisy. A gap is at Γ. It passes over one filled level for every 20 anions, and up to as many empty ones that are spread over fewer than ten atoms. The optical permittivity is from r²SCAN in VASP.", "check_against_measurements": {"summary": "This method failed its check, against internal photoemission from one group on 12 channels and photoemission from seven groups on silicon. Between channels, a change in the insulator's conduction edge over the channel's valence edge was 0.68 eV off (root mean square), where 0.5 was allowed and predicting no change gives 0.70. A change of insulator was 0.69 eV off for electrons, against 0.64, and 0.87 for holes, against 0.92. Without silica, both were about twice as far off as predicting no change. Against internal photoemission, the conduction edges of insulators other than silica lay 0.5 eV too low on silicon, on average, and 0.5 eV too high on germanium. Barriers for holes were 0.7 eV too high on average, and Al₂O₃'s and HfO₂'s on silicon 0.9 to 2.3 eV too high. Nine of the alloy channels weren't compared, SiGe among them. The channel's gap, which the barrier for electrons subtracts, is unchecked, as are the density, the permittivity and the bonds.", "properties": {}}, "caveats": ["By our own rule, a cell is partly crystallised if its cations' strongest Bragg peak is over half a perfect crystal's. Glassy ones have 0.15 to 0.4 of it, and some lie between.", "The hybrid's gaps of these glasses can miss those of real films by about 2 eV either way. Silica's is 9.9 eV against a measured 8.9 (Afanas'ev and Stesmans, 2000)."], "quench_ps": 14.4, "partly_crystallised": false, "density_g_cm3": 8.299, "optical_permittivity_zz": 3.872, "gap_ev": {"r2scan": 4.835, "hse06": 5.927, "dielectric_dependent_pbe0": 6.763, "dielectric_dependent_pbe0_with_vibrations": 6.502}, "cations": {"Hf": {"anions_around": 6.333, "median_bond_angstrom": 2.093}, "Si": {"anions_around": 4.0, "median_bond_angstrom": 1.634}}, "largest_force_left_ev_angstrom": 0.038, "structure_from_learned_potential": {"lattice_angstrom": [[10.915, 0.0, 0.0], [0.0, 10.915, 0.0], [0.0, 0.0, 10.915]], "sites_fractional": [["O", 0.4997, 0.9457, 0.5412], ["Hf", 0.0821, 0.3927, 0.5691], ["Hf", 0.0331, 0.0891, 0.3128], ["Hf", 0.8272, 0.2464, 0.6184], ["O", 0.5902, 0.0778, 0.3063], ["O", 0.9793, 0.5313, 0.3031], ["O", 0.3958, 0.8636, 0.3121], ["Hf", 0.8648, 0.8499, 0.1755], ["Hf", 0.1646, 0.3381, 0.0149], ["Si", 0.6403, 0.4106, 0.7963], ["O", 0.6606, 0.1862, 0.0397], ["O", 0.9119, 0.2169, 0.2426], ["Hf", 0.4085, 0.0414, 0.2605], ["Hf", 0.7405, 0.1268, 0.2068], ["O", 0.1479, 0.0551, 0.7047], ["O", 0.83, 0.8841, 0.873], ["O", 0.9757, 0.7331, 0.1026], ["O", 0.9079, 0.3642, 0.4833], ["Hf", 0.6466, 0.6775, 0.6464], ["O", 0.0779, 0.8307, 0.6951], ["Hf", 0.9925, 0.6478, 0.6977], ["Hf", 0.3493, 0.3225, 0.7723], ["O", 0.0876, 0.9678, 0.9014], ["O", 0.3003, 0.8864, 0.7941], ["O", 0.8405, 0.0008, 0.3066], ["O", 0.9448, 0.7752, 0.533], ["O", 0.3855, 0.1607, 0.4239], ["O", 0.9004, 0.6455, 0.873], ["O", 0.1428, 0.7475, 0.3395], ["Hf", 0.85, 0.3951, 0.2761], ["O", 0.0281, 0.9759, 0.4537], ["O", 0.0108, 0.2417, 0.6611], ["Hf", 0.1838, 0.9904, 0.0754], ["O", 0.7183, 0.835, 0.5903], ["O", 0.5361, 0.3105, 0.8389], ["O", 0.1482, 0.1566, 0.0138], ["O", 0.5894, 0.0032, 0.8291], ["Hf", 0.1061, 0.6672, 0.0055], ["O", 0.0583, 0.4893, 0.9925], ["O", 0.8193, 0.6027, 0.6176], ["O", 0.647, 0.2741, 0.5648], ["O", 0.5406, 0.4736, 0.1323], ["Hf", 0.8781, 0.6224, 0.4373], ["O", 0.2652, 0.944, 0.514], ["O", 0.1549, 0.6683, 0.827], ["O", 0.23, 0.6048, 0.1318], ["Hf", 0.0396, 0.1601, 0.8312], ["O", 0.745, 0.7336, 0.0492], ["O", 0.461, 0.3939, 0.3752], ["Hf", 0.8343, 0.9194, 0.4819], ["O", 0.1853, 0.3684, 0.1968], ["O", 0.3627, 0.6303, 0.3186], ["Hf", 0.5155, 0.312, 0.0501], ["O", 0.7798, 0.3592, 0.7746], ["O", 0.4238, 0.6825, 0.96], ["O", 0.1386, 0.2115, 0.4251], ["O", 0.2121, 0.4429, 0.4236], ["O", 0.5413, 0.6986, 0.1799], ["O", 0.5536, 0.6642, 0.4743], ["Hf", 0.7401, 0.0447, 0.9087], ["O", 0.8551, 0.1263, 0.7966], ["O", 0.375, 0.9627, 0.1007], ["O", 0.6677, 0.7019, 0.8395], ["O", 0.8223, 0.7709, 0.3361], ["O", 0.4798, 0.7652, 0.6912], ["Hf", 0.3602, 0.7498, 0.1576], ["Hf", 0.2852, 0.302, 0.3306], ["Hf", 0.333, 0.6762, 0.7734], ["Si", 0.1565, 0.9238, 0.7773], ["O", 0.2759, 0.715, 0.5834], ["Hf", 0.884, 0.4407, 0.9313], ["O", 0.814, 0.0882, 0.5399], ["O", 0.2166, 0.8113, 0.0466], ["Hf", 0.539, 0.557, 0.3164], ["O", 0.0262, 0.9641, 0.1712], ["Hf", 0.2474, 0.1247, 0.5615], ["O", 0.7699, 0.9854, 0.0847], ["Hf", 0.5877, 0.6255, 0.0149], ["O", 0.2544, 0.309, 0.6087], ["O", 0.3466, 0.5014, 0.7553], ["Hf", 0.563, 0.2431, 0.4155], ["O", 0.6716, 0.4751, 0.9312], ["O", 0.4245, 0.2286, 0.189], ["O", 0.0206, 0.4731, 0.7278], ["O", 0.688, 0.2921, 0.2878], ["O", 0.7312, 0.5279, 0.3523], ["O", 0.0537, 0.5845, 0.5268], ["Hf", 0.4161, 0.793, 0.4861], ["O", 0.2183, 0.0815, 0.2476], ["O", 0.8338, 0.4358, 0.1036], ["O", 0.3498, 0.3445, 0.974], ["Hf", 0.4606, 0.9645, 0.7145], ["Hf", 0.1282, 0.8192, 0.5037], ["Hf", 0.1656, 0.572, 0.3038], ["O", 0.1799, 0.2896, 0.8301], ["O", 0.5929, 0.5043, 0.6964], ["O", 0.3836, 0.1329, 0.6968], ["O", 0.9684, 0.2837, 0.9495], ["Si", 0.7929, 0.748, 0.9065]]}, "structure_after_r2scan": {"lattice_angstrom": [[10.849, -0.113, -0.052], [-0.113, 11.191, -0.019], [-0.052, -0.019, 10.705]], "sites_fractional": [["O", 0.5061, 0.9334, 0.5201], ["Hf", 0.077, 0.3919, 0.5752], ["Hf", 0.0273, 0.0885, 0.3116], ["Hf", 0.8271, 0.2374, 0.62], ["O", 0.5865, 0.0828, 0.3089], ["O", 0.9779, 0.5297, 0.3003], ["O", 0.3923, 0.8602, 0.2972], ["Hf", 0.8625, 0.8533, 0.1723], ["Hf", 0.161, 0.3392, 0.0168], ["Si", 0.6442, 0.4143, 0.7935], ["O", 0.6539, 0.1791, 0.0366], ["O", 0.9071, 0.2145, 0.2405], ["Hf", 0.4018, 0.0403, 0.2688], ["Hf", 0.7362, 0.1236, 0.2061], ["O", 0.1425, 0.0543, 0.7078], ["O", 0.8283, 0.887, 0.8776], ["O", 0.9771, 0.7387, 0.1042], ["O", 0.9094, 0.3537, 0.4836], ["Hf", 0.6474, 0.6779, 0.6454], ["O", 0.0785, 0.8319, 0.6969], ["Hf", 0.9945, 0.6499, 0.6943], ["Hf", 0.3514, 0.3243, 0.7732], ["O", 0.0918, 0.9671, 0.9061], ["O", 0.3023, 0.8878, 0.7914], ["O", 0.8366, 0.0005, 0.3094], ["O", 0.9522, 0.7724, 0.5284], ["O", 0.3815, 0.1655, 0.4285], ["O", 0.9033, 0.6554, 0.8711], ["O", 0.1456, 0.745, 0.3449], ["Hf", 0.8506, 0.3896, 0.2725], ["O", 0.0327, 0.9792, 0.4573], ["O", 0.0123, 0.2413, 0.6673], ["Hf", 0.187, 0.9942, 0.0779], ["O", 0.7268, 0.8316, 0.5973], ["O", 0.5381, 0.3191, 0.8416], ["O", 0.1336, 0.1593, 0.0281], ["O", 0.5848, 0.9984, 0.8118], ["Hf", 0.1061, 0.6717, 0.0086], ["O", 0.0653, 0.4948, 0.9912], ["O", 0.8188, 0.6056, 0.6126], ["O", 0.6501, 0.2644, 0.5586], ["O", 0.5449, 0.4699, 0.1276], ["Hf", 0.8777, 0.6246, 0.4301], ["O", 0.2749, 0.9502, 0.5276], ["O", 0.1573, 0.6712, 0.8267], ["O", 0.2253, 0.6049, 0.1379], ["Hf", 0.0383, 0.1562, 0.839], ["O", 0.7459, 0.7336, 0.0507], ["O", 0.4617, 0.3991, 0.3826], ["Hf", 0.8387, 0.9156, 0.4853], ["O", 0.1887, 0.3734, 0.2015], ["O", 0.3663, 0.63, 0.3257], ["Hf", 0.5134, 0.3056, 0.059], ["O", 0.7796, 0.3572, 0.7691], ["O", 0.4241, 0.677, 0.9591], ["O", 0.1339, 0.2141, 0.4218], ["O", 0.2108, 0.4461, 0.434], ["O", 0.5453, 0.6888, 0.1815], ["O", 0.5621, 0.6649, 0.4683], ["Hf", 0.7292, 0.0405, 0.9066], ["O", 0.8513, 0.1267, 0.8047], ["O", 0.3743, 0.0089, 0.0924], ["O", 0.6666, 0.7048, 0.8385], ["O", 0.8217, 0.772, 0.3339], ["O", 0.4781, 0.7635, 0.6813], ["Hf", 0.3616, 0.7339, 0.1583], ["Hf", 0.2847, 0.3092, 0.3409], ["Hf", 0.3337, 0.6737, 0.7695], ["Si", 0.1591, 0.9258, 0.7791], ["O", 0.2725, 0.7153, 0.5784], ["Hf", 0.8917, 0.4446, 0.92], ["O", 0.8207, 0.0795, 0.5471], ["O", 0.2251, 0.8149, 0.0571], ["Hf", 0.545, 0.5512, 0.3157], ["O", 0.0199, 0.9656, 0.1692], ["Hf", 0.2381, 0.1284, 0.5636], ["O", 0.757, 0.9823, 0.0862], ["Hf", 0.591, 0.6218, 0.0121], ["O", 0.2536, 0.3078, 0.6083], ["O", 0.3417, 0.5012, 0.7573], ["Hf", 0.5589, 0.2458, 0.4077], ["O", 0.6867, 0.4861, 0.9233], ["O", 0.4233, 0.2362, 0.2051], ["O", 0.0126, 0.4762, 0.735], ["O", 0.6834, 0.2929, 0.275], ["O", 0.7324, 0.5228, 0.3503], ["O", 0.0483, 0.5769, 0.5258], ["Hf", 0.4191, 0.7801, 0.4742], ["O", 0.2125, 0.0658, 0.2601], ["O", 0.8425, 0.4312, 0.099], ["O", 0.3502, 0.3405, 0.9791], ["Hf", 0.453, 0.9654, 0.6924], ["Hf", 0.1334, 0.8296, 0.5046], ["Hf", 0.1625, 0.5715, 0.315], ["O", 0.1848, 0.2795, 0.8337], ["O", 0.5938, 0.5046, 0.6915], ["O", 0.3835, 0.1339, 0.6925], ["O", 0.9735, 0.2923, 0.9431], ["Si", 0.7941, 0.7517, 0.9061]]}, "run_times": ["r²SCAN and HSE06 on the channel's crystal in our DFT code (8 atoms): 52 s on 16 vCPUs (AMD EPYC).", "melt, quench and vibrations of the glass with PET-MAD, 6 runs (99 atoms): 1,576 to 2,757 s each on 4 vCPUs (AMD EPYC).", "r²SCAN relaxation of the glass in our DFT code, 6 runs (99 atoms): 158 to 299 s each on 16 vCPUs (AMD EPYC, Intel Xeon).", "levels of the glass in our DFT code, once with HSE06 and twice with dielectric-dependent PBE0, 6 runs (99 atoms): 419 to 753 s each on 16 vCPUs (AMD EPYC, Intel Xeon).", "melt and quench of the insulator on the channel with PET-MAD, 10 runs (250 atoms): 681 to 1,716 s each on 16 vCPUs (AMD EPYC, Intel Xeon).", "r²SCAN relaxation of the stack in our DFT code, 10 runs (250 atoms): 409 to 1,880 s each on 16 vCPUs (AMD EPYC, Intel Xeon)."]}